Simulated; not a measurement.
{"step": "O2* → 2 O*", "covered_by": "CH2CHCH2*, 2 in the cell, or 2.0 a nm²", "face": "Rh(111)", "about": "Part of a network of reactions for the thermal atomic layer deposition of Rh on itself. The slab was cut from the crystal at rev-vdW-DF2's lattice (a = 3.811 Å), and is 6.6 Å thick, with its lowest 50% of atoms held. In rev-vdW-DF2's tests of this slab with Cl, CO and an adatom, a finer k-mesh than the energies' moved an energy of adsorption by up to 0.01 eV (0.6%), a wider cell (where the site was the same) by 0.04 eV (2.1%), and more held layers by 0.06 eV (3.0%), where the percentages are of those energies' mean size. The clean slab has no moment in rev-vdW-DF2, but r²SCAN+rVV10 has a magnetic state that is 3 meV an atom lower, which isn't used.", "method": "Plane-wave PAW DFT in our DFT code. rev-vdW-DF2 made the structures and vibrations, from starts that learned potentials proposed, and r²SCAN+rVV10, optB88-vdW and RPBE are single points on those structures. optB88-vdW is close kin to rev-vdW-DF2, so their agreement shows little. RPBE has no dispersion, so it binds large fragments too weakly, to the slab and to each other. A star marks what is adsorbed. Energies are electronic, with no zero-point energy unless they say so. PET-MAD ran with D3 dispersion. The slab is Rh64, with its lowest 32 atoms held, in a cell of 1.01 nm² by 22.5 Å, with a dipole correction. Its k-mesh is 2×2 shifted for structures and 3×3 shifted for energies, which are extrapolated from a Gaussian smearing of 0.2 eV. Each energy had a search for lower electronic states. rev-vdW-DF2's also tested for a magnet, and the other methods have spin only where it found one. In a bond or a structure the slab's atoms are marked (s) and the layer's (l), and z is from the slab's highest atom under the layer alone. Atoms count as bonded within 1.22 times the sum of their covalent radii plus 0.1 Å, and hollows of different stacking aren't told apart. Wavenumbers are with the slab held still, so by the reduced mass the stretch of a bond to one of its atoms is too low, by up to about half where that atom is much the lighter. The layer is held still too, so the stretch of a heavy atom's bond to one of its light atoms can be several times too low. The layer's copies are spectators, and whatever the equation names is added to them. Every structure has that same count, which stay whole on the slab but are arranged anew, and its energy is taken against the layer alone, as its own search arranged it, which needn't be the lowest way. What is added can squeeze the spectators into the rest of a small cell, which can cost more than on a wide face at this coverage. Only a metal atom that is added, bare or in a complex, may bond to spectators, and not if one of its ligands is their like. Any other bond to one counts as another species, and so as another step. Whether such a layer would form, or last at a process's temperature, isn't tested here. Each reactant and product is at its lowest found, in a cell of its own with the whole layer. But O2* was sought by landing the free molecule, so a lower form may lie behind a barrier. A path may pass through such a form, and the values still count from the given one.", "the_layer_alone_in_rev-vdW-DF2": {"copies_by_their_bonds": {"C to 1 Rh (×3)": 2}}, "search": "The learned potential PET-MAD began 18 scans and 40 guesses with the bonds half made, tried tops in 112 further arrangements of the spectators, and refined the lowest. DFT tried 3 of its lowest paths, and a lower one may exist. Moves between sites, of the spectators too, are taken to be faster than the step.", "known_errors": ["Against 15 barriers of small molecules on Ru, Rh, Ir and NiAl, derived from measurements (three are those of functionals that match molecular beams, one of them RPBE), the mean absolute error was 0.41 eV (46% of the mean size) in rev-vdW-DF2, 0.50 (55%) in r²SCAN+rVV10, 0.35 (39%) in optB88-vdW and 0.16 (18%) in RPBE. On average rev-vdW-DF2 put the 7 from the gas 0.56 eV (77%) too low, the 5 splittings on the surface 0.29 eV (31%) too low and the 3 recombinations 0.28 eV (22%) too high. In rev-vdW-DF2, 29 differences between them of over 0.2 eV (0.87 on average) were 58% off, and 86% had the right sign. So rev-vdW-DF2 missed our pass mark (0.2 eV and 25%, with differences under 50% off and 85% right in sign). RPBE met it. Trends between faces are barely tested. No measured case had a halogen, a precursor or a large ligand, or was on Mo or a silicide.", "That check is of clean faces. Among spectators only two values were checked, water's binding among O on Ru and CO's barrier to burning among O on Rh (with 0.44 of a layer, against the measured 0.5), and the mean absolute error was 0.18 eV (20% of the mean size) in rev-vdW-DF2, 0.33 (37%) in r²SCAN+rVV10, 0.18 (21%) in optB88-vdW and 0.27 (30%) in RPBE. These are too few for a pass.", "A lower arrangement may exist. A fragment that is no step's reactant has seldom had such a start.", "Of 161 random states and tops on covered faces, a search twice as long from another seed found one lower by over 0.1 eV for 29 (18%), by 1.12 eV at most, and only a higher one for 25. It found one for 1 of the 2 that had none.", "In 14 random cases with no spin in the narrower cells, VASP's r²SCAN+rVV10 gave the saddles' heights over their two ends within 0.008 eV of this program's on average (1.0% of their mean size), and 0.04 eV at worst."], "outcome": "The top is a saddle that was converged on DFT's forces, with a negative curvature along its mode. DFT relaxations from its two sides gave the structures before and after it. Those could stop at 0.05 eV/Å, so either may be a shelf and no true minimum.", "top_above_the_reactants_eV": {"covered": {"rev-vdW-DF2": 0.06, "r²SCAN+rVV10": 0.12, "optB88-vdW": 0.05, "RPBE": 0.09, "range": "0.07 eV, of values near zero (0.07 eV without RPBE)"}}, "top_above_the_free_molecule_eV": {"covered": {"rev-vdW-DF2": -1.78, "r²SCAN+rVV10": -1.75, "optB88-vdW": -1.84, "RPBE": -0.86, "range": "0.98 eV, 63% of their mean size (0.09 eV without RPBE)", "signs": "agree"}, "clean": {"rev-vdW-DF2": -1.61, "r²SCAN+rVV10": -1.56, "optB88-vdW": -1.66, "RPBE": -0.81}}, "top_above_the_products_eV": {"covered": {"rev-vdW-DF2": 2.73, "r²SCAN+rVV10": 2.99, "optB88-vdW": 2.72, "RPBE": 2.67, "range": "0.32 eV, 12% of their mean size (0.27 eV without RPBE)"}, "clean": {"rev-vdW-DF2": 2.81, "r²SCAN+rVV10": 3.08, "optB88-vdW": 2.8, "RPBE": 2.69}}, "reaction_energy_eV": {"covered": {"rev-vdW-DF2": -2.67, "r²SCAN+rVV10": -2.87, "optB88-vdW": -2.67, "RPBE": -2.58, "range": "0.29 eV, 11% of their mean size (0.20 eV without RPBE)", "signs": "agree"}}, "rise_of_the_top_from_the_clean_face_eV": {"rev-vdW-DF2": -0.17, "r²SCAN+rVV10": -0.19, "optB88-vdW": -0.18, "RPBE": -0.05, "range": "0.14 eV, 95% of their mean size (0.02 eV without RPBE)", "signs": "agree"}, "rates": {"about": "By transition-state theory, at kT/h over the highest in free energy of the top and the two sides, with no tunnelling, diffusion or count of equivalent paths. Where two fragments meet, a constant is per site, and is to be multiplied by both coverages. The adsorbate's atoms vibrate harmonically on a rigid slab, with imaginary modes and those under 50 cm⁻¹ raised to that, which understates the entropy of what is loosely bound. They leave out the layer's own vibrations and the entropy of its arrangements.", "°C": [200, 300, 400], "forward": {"rev-vdW-DF2_zero_point_change_to_the_top_eV": -0.03, "rev-vdW-DF2_prefactor_over_the_top_at_300_°C_per_s": "7.1e+12", "log10_rate_constant_per_s": {"rev-vdW-DF2": [12.4, 12.5, 12.6], "r²SCAN+rVV10": [11.8, 12.0, 12.2], "optB88-vdW": [12.5, 12.6, 12.7], "RPBE": [12.1, 12.3, 12.4], "range": [0.7, 0.6, 0.5], "range_without_RPBE": [0.7, 0.6, 0.5]}}, "backward": {"rev-vdW-DF2_zero_point_change_to_the_top_eV": -0.04, "rev-vdW-DF2_prefactor_over_the_top_at_300_°C_per_s": "1.5e+13", "log10_rate_constant_per_s": {"rev-vdW-DF2": [-15.6, -10.5, -6.9], "r²SCAN+rVV10": [-18.3, -12.8, -8.9], "optB88-vdW": [-15.4, -10.4, -6.8], "RPBE": [-14.9, -10.0, -6.5], "range": [3.4, 2.8, 2.4], "range_without_RPBE": [2.9, 2.4, 2.1]}}, "from_the_gas": {"about": "Of an ideal gas that is trapped at every collision, and then either leaves or takes this step, on 15 sites a nm². It assumes a free way to where the path begins, which may be a ready hole in the layer, so the real chance may be orders of magnitude lower.", "collisions_per_site_and_s_at_10_Pa": [14000.0, 13000.0, 12000.0], "log10_chance_per_collision_if_the_way_in_is_free": {"rev-vdW-DF2": [0.0, 0.0, 0.0], "r²SCAN+rVV10": [0.0, 0.0, 0.0], "optB88-vdW": [0.0, 0.0, 0.0], "RPBE": [0.0, 0.0, 0.0], "range": [0.0, 0.0, 0.0], "range_without_RPBE": [0.0, 0.0, 0.0]}}}, "in_rev-vdW-DF2": {"apart": {"O2*": "O to 2 Rh; O to 1 Rh", "O*": "O to 3 Rh"}, "along_the_path": {"before": {"eV_against_the_top_on_the_structures_mesh": -0.05, "parting_O1–O2_Å": 1.45, "bonded": "O to 2 Rh; O to 1 Rh"}, "top": {"eV_against_the_top_on_the_structures_mesh": 0.0, "parting_O1–O2_Å": 1.63, "bonded": "O to 2 Rh; O to 1 Rh"}, "after": {"eV_against_the_top_on_the_structures_mesh": -2.54, "parting_O1–O2_Å": 2.9, "bonded": "O to 3 Rh (×2)"}}, "at_the_top": {"bonds_to_the_slab_Å": {"O1–Rh(s)": [2.03, 2.04], "O2–Rh(s)": [1.89]}, "own_bonds_Å": {"O1–O2": 1.63}, "bader_charge_e": -0.93, "bader_charges_e": {"O1": -0.48, "O2": -0.45}, "work_function_eV": {"the_layer_alone": 4.41, "with_it": 4.67}, "wavenumbers_cm-1": "390i 191 235 274 465 529", "to_the_nearest_spectators_Å": ["O2–H(l) 2.30", "O2–H(l) 2.79"], "structure_Å": "O1 0.00 0.00 1.43; O2 0.11 1.61 1.68; Rh(s) 1.34 -0.15 -0.11; Rh(s) -1.33 -0.12 -0.11; Rh(s) -0.01 2.25 -0.09; H(l) -2.05 2.03 2.37; H(l) 0.55 4.27 2.40"}}, "doubts": ["The barrier to getting through the layer from the gas has no estimate here, and may be what limits this step."], "run_times": ["a search for a fragment's layers with the learned potential PET-MAD (136 atoms): 3,012 s on 16 vCPUs (AMD EPYC).", "anneals by molecular dynamics, and relaxations with a learned potential, and not DFT (80 atoms): 85 s on one shared H100.", "relaxations with a learned potential, and not DFT (80 atoms): 2 s on one shared H100.", "rev-vdW-DF2 relaxation of a slab in our DFT code, 5 runs (80 atoms): 67 to 110 s each on 16 vCPUs (AMD EPYC).", "rev-vdW-DF2 single point on a slab in our DFT code, with a search for lower electronic states, 4 runs (80 to 82 atoms): 34 to 1,005 s each on 16 vCPUs (AMD EPYC, Intel Xeon).", "a search for a fragment's poses with the learned potential PET-MAD (66 atoms): 126 s on 16 vCPUs (AMD EPYC).", "a search for a step's saddles with the learned potential PET-MAD, 2 runs (66 to 82 atoms): 215 to 1,412 s each on 16 vCPUs (AMD EPYC, Intel Xeon).", "a search for a fragment's poses among spectators with the learned potential PET-MAD (82 atoms): 189 s on 16 vCPUs (Intel Xeon).", "rev-vdW-DF2 search for a saddle and its ends in our DFT code, with the learned potential PET-MAD choosing the steps (82 atoms): 734 s on 16 vCPUs (AMD EPYC).", "r²SCAN+rVV10 single point on a slab in our DFT code, with a search for lower electronic states, 2 runs (80 to 82 atoms): 276 to 567 s each on 16 vCPUs (AMD EPYC, Intel Xeon).", "optB88-vdW single point on a slab in our DFT code, with a search for lower electronic states, 2 runs (80 to 82 atoms): 52 to 97 s each on 16 vCPUs (AMD EPYC, Intel Xeon).", "RPBE single point on a slab in our DFT code, with a search for lower electronic states, 2 runs (80 to 82 atoms): 37 to 60 s each on 16 vCPUs (AMD EPYC).", "rev-vdW-DF2 force constants of an adsorbate by finite differences in our DFT code (82 atoms): 179 s on 16 vCPUs (AMD EPYC)."]}